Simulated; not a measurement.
{"series": "Ions by the loss of CO from Mo(CO)4X, in the gas", "what_changes": "the ligand X", "about": "These values are gathered from the members' own records, and the series may have further members that aren't given here. A pair of members is compared in the methods that have both. The methods disagree on it if two put it in opposite orders, each by more than any stated margin, and it's otherwise too close to tell if one is within that margin. Signs are counted likewise. A percentage is null where the mean size is within the margin. Agreement between methods doesn't show that they're right.", "quantities": [{"quantity": "the threshold at 0 K of dissociative ionisation, in eV", "methods_and_checks": ["A threshold is the least energy that an electron has to bring for the parts at rest, with no barrier or resonance calculated, and a negative one means that the step gives out energy. Single points in PySCF, in a triple-zeta basis with diffuse functions (quadruple zeta for CCSD(T)), on ωB97X-D3(BJ) structures, with a shared spin–orbit shift and, unless the value is vertical, zero-point energy. A member may never have been made. Each ion has the lowest form that any start reached. Other isomers weren't searched for, and may lie lower. The check that follows covers only the members that are marked as within it. On 16 measured thresholds of dissociative ionisation (of halomethanes, three hydrides and three carbonyls), ωB97M-V is off by a mean of 0.25 eV (2.1%), which passes the limit of 3% that was set beforehand, as do its trends."], "members": [{"member": "e⁻ + MoH(CO)4 → MoH(CO)3⁺ + CO + 2 e⁻ (X = H)", "ωB97M-V": 8.5, "PBE0-D3(BJ)": 8.89, "r²SCAN-D4": 9.06, "B2GP-PLYP-D3(BJ)": 8.87, "CCSD(T)": 8.66}, {"member": "e⁻ + MoCl(CO)4 → MoCl(CO)3⁺ + CO + 2 e⁻ (X = Cl)", "note": "ωB97M-V lies 0.46 eV outside the other functionals' range for this value, so the main value is unsure. In smaller compounds of transition metals where it did so, CCSD(T) usually lay towards the others.", "ωB97M-V": 9.09, "PBE0-D3(BJ)": 9.56, "r²SCAN-D4": 9.69, "B2GP-PLYP-D3(BJ)": 9.6}, {"member": "e⁻ + MoBr(CO)4 → MoBr(CO)3⁺ + CO + 2 e⁻ (X = Br)", "note": "ωB97M-V lies 0.43 eV outside the other functionals' range for this value, so the main value is unsure. In smaller compounds of transition metals where it did so, CCSD(T) usually lay towards the others.", "ωB97M-V": 9.1, "PBE0-D3(BJ)": 9.54, "r²SCAN-D4": 9.66, "B2GP-PLYP-D3(BJ)": 9.57}], "agreement": {"margin": 0.05, "all methods": {"on_each_member's_sign": {"agree": 3, "disagree": 0}, "on_each_pair's_order": {"agree": 2, "disagree": 0, "too_close_to_tell": 1}}, "PBE0-D3(BJ) against ωB97M-V": {"on_each_member's_sign": {"agree": 3, "disagree": 0}, "on_each_pair's_order": {"agree": 2, "disagree": 0, "too_close_to_tell": 1}, "mean_difference": 0.433, "mean_absolute_difference_as_percent_of_the_mean_size": 4.9, "mean_absolute_difference_in_changes_between_members_as_percent_of_their_mean_size": 13.3}, "r²SCAN-D4 against ωB97M-V": {"on_each_member's_sign": {"agree": 3, "disagree": 0}, "on_each_pair's_order": {"agree": 2, "disagree": 0, "too_close_to_tell": 1}, "mean_difference": 0.573, "mean_absolute_difference_as_percent_of_the_mean_size": 6.4, "mean_absolute_difference_in_changes_between_members_as_percent_of_their_mean_size": 6.7}, "B2GP-PLYP-D3(BJ) against ωB97M-V": {"on_each_member's_sign": {"agree": 3, "disagree": 0}, "on_each_pair's_order": {"agree": 2, "disagree": 0, "too_close_to_tell": 1}, "mean_difference": 0.45, "mean_absolute_difference_as_percent_of_the_mean_size": 5.1, "mean_absolute_difference_in_changes_between_members_as_percent_of_their_mean_size": 23.3}}}, {"quantity": "the threshold at 0 K of dissociative attachment, with the electron on what remains, in eV", "methods_and_checks": ["A threshold is the least energy that an electron has to bring for the parts at rest, with no barrier or resonance calculated, and a negative one means that the step gives out energy. Single points in PySCF, in a triple-zeta basis with diffuse functions (quadruple zeta for CCSD(T)), on ωB97X-D3(BJ) structures, with a shared spin–orbit shift and, unless the value is vertical, zero-point energy. A member may never have been made. Each ion has the lowest form that any start reached. Other isomers weren't searched for, and may lie lower. Thresholds of attachment aren't checked against measurements."], "members": [{"member": "e⁻ + MoH(CO)4 → MoH(CO)3⁻ + CO (X = H)", "ωB97M-V": -1.37, "PBE0-D3(BJ)": -1.29, "r²SCAN-D4": -1.33, "B2GP-PLYP-D3(BJ)": -1.59, "CCSD(T)": -1.64}, {"member": "e⁻ + MoCl(CO)4 → MoCl(CO)3⁻ + CO (X = Cl)", "ωB97M-V": -2.26, "PBE0-D3(BJ)": -2.32, "r²SCAN-D4": -2.34, "B2GP-PLYP-D3(BJ)": -2.61}, {"member": "e⁻ + MoBr(CO)4 → MoBr(CO)3⁻ + CO (X = Br)", "ωB97M-V": -2.27, "PBE0-D3(BJ)": -2.3, "r²SCAN-D4": -2.33, "B2GP-PLYP-D3(BJ)": -2.59}], "agreement": {"margin": 0.05, "all methods": {"on_each_member's_sign": {"agree": 3, "disagree": 0}, "on_each_pair's_order": {"agree": 2, "disagree": 0, "too_close_to_tell": 1}}, "PBE0-D3(BJ) against ωB97M-V": {"on_each_member's_sign": {"agree": 3, "disagree": 0}, "on_each_pair's_order": {"agree": 2, "disagree": 0, "too_close_to_tell": 1}, "mean_difference": -0.00333, "mean_absolute_difference_as_percent_of_the_mean_size": 2.9, "mean_absolute_difference_in_changes_between_members_as_percent_of_their_mean_size": 15.6}, "r²SCAN-D4 against ωB97M-V": {"on_each_member's_sign": {"agree": 3, "disagree": 0}, "on_each_pair's_order": {"agree": 2, "disagree": 0, "too_close_to_tell": 1}, "mean_difference": -0.0333, "mean_absolute_difference_as_percent_of_the_mean_size": 3.1, "mean_absolute_difference_in_changes_between_members_as_percent_of_their_mean_size": 13.3}, "B2GP-PLYP-D3(BJ) against ωB97M-V": {"on_each_member's_sign": {"agree": 3, "disagree": 0}, "on_each_pair's_order": {"agree": 2, "disagree": 0, "too_close_to_tell": 1}, "mean_difference": -0.297, "mean_absolute_difference_as_percent_of_the_mean_size": 15.1, "mean_absolute_difference_in_changes_between_members_as_percent_of_their_mean_size": 14.4}}}]}